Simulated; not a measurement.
{"formula": "Ca3GeO", "space_group": "Pm-3m", "property": "self-trapping of a carrier as a small polaron", "of": {"carrier": "hole"}, "method": {"name": "r²SCAN supercell at one k-point, searched from several distortions in PBEsol, with the carrier's self-interaction avoided by taking its energy from an orbital of the distorted, neutral cell and its forces from a run with a twentieth of it", "program": "VASP 6.6.1, with our DFT code for the permittivities", "known_error": "In 34 cases in oxides and halides, of which only three were free holes, it agreed with measurement on whether a carrier traps itself."}, "notes": ["A starting distortion around a single atom was calculated for Ca, Ge and O.", "The remaining notes are on the crystal's structure and ground state.", "A measured crystal that otherwise matches it is reported with a distortion to a lower symmetry, which the calculated one lacks."], "caution": "Some of these results are doubtful; see the notes after them.", "values": {"trapping_energy_eV": 0.0}, "structure": {"cell": {"a": 4.705}, "sites": [["Ca", "3c", 0, 0.5, 0.5], ["Ge", "1a", 0, 0, 0], ["O", "1b", 0.5, 0.5, 0.5]], "relaxed_in": "r²SCAN", "starting_structure": "a calculated one from the Materials Project"}, "ground_state": {"method": "r²SCAN", "program": "our DFT code", "energy_above_hull_meV_per_atom": 0, "magnetic_order": "none"}, "notes_on_the_results": {"notes": ["The supercell has 50 atoms, and its images lie 10.5 Å apart. In that cell, at one mean-value k-point, away from Γ, VASP relaxed four starting distortions with PBEsol, in which none bound the hole, and then the likeliest of them with r²SCAN. In r²SCAN, at that k-point, the undistorted cell's highest filled orbital is 63% on Ge and 34% on Ca, counting only what lies within spheres about the atoms.", "No self-trapped hole was found. From the likeliest starting structure it spread too far to count as localised in both functionals, even when the forces that it exerts on the atoms were artificially increased. So the trapping energy is given as 0. A large polaron, wider than the cell, isn't ruled out.", "Another form of this crystal is 2 meV per atom lower, so this one may be unstable to a distortion that this supercell can't hold.", "The remaining notes are on the crystal's structure and ground state.", "In r²SCAN, a gap as narrow as this crystal's is often half the real one, or less."]}, "run_times": {"this_property": ["Our DFT code, r²SCAN single point (5 atoms, 5×5×5 k-mesh): 4 s on 4 vCPUs (AMD EPYC).", "Our DFT code, r²SCAN DFPT permittivity and Born charges with their ground state (5 atoms, 5×5×5 k-mesh): 36 s on 4 vCPUs (AMD EPYC).", "Our DFT code, r²SCAN DFPT Γ-point phonons with their ground state (5 atoms, 5×5×5 k-mesh): 2.2 min on 4 vCPUs (AMD EPYC).", "pydefect, finite-size charge corrections: 3 s on 4 vCPUs (AMD EPYC)."]}}